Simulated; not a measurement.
{"formula": "SbSBr", "space_group": "Pnma", "property": "an insulator's gap by GW with its levels iterated, and r²SCAN's screening held", "method": {"name": "evGW₀, starting from the crystal as relaxed in r²SCAN+rVV10", "program": "VASP 6.6.1; our DFT code", "as_run": ["evGW₀, by VASP on top of our DFT code's G₀W₀, on the structure that r²SCAN+rVV10 relaxed in our DFT code, without spin–orbit coupling or phonons. The levels in G are iterated, while the orbitals and the screening stay r²SCAN's."], "by_quantity": ["band gap, least direct gap: evGW₀"], "in_general": "The quasiparticle levels are put back into the Green's function until they reproduce themselves, while the orbitals and the screening stay r²SCAN's. That suits s and p semiconductors, and fails where r²SCAN's bands are poor. Spin–orbit coupling and phonons are left out. On nine simple solids it missed measured gaps, with phonons' effect removed, by 0.1 eV on average and 0.4 at worst. Our DFT code calculates the first step and VASP the further cycles. Our own scripts extrapolate the first step in plane waves and k-points, add the cycles' change, and interpolate onto denser bands."}, "notes": ["evGW₀, by VASP on top of our DFT code's G₀W₀, on the structure that r²SCAN+rVV10 relaxed in our DFT code, without spin–orbit coupling or phonons. The levels in G are iterated, while the orbitals and the screening stay r²SCAN's."], "structure": {"cell": {"a": 8.332, "b": 3.948, "c": 9.774}, "sites": [["Sb", "4c", 0.1199, 0.25, 0.1331], ["S", "4c", 0.339, 0.25, 0.4531], ["Br", "4c", 0.0129, 0.25, 0.6762]], "relaxed_in": "r²SCAN+rVV10", "starting_structure": "a measured one from the Crystallography Open Database"}, "values": {"band_gap_by_evGW₀_in_eV": 2.75, "least_direct_gap_by_evGW₀_in_eV": 2.93}, "notes_on_the_results": {"notes": ["Band gap by evGW₀: 2.75 eV, indirect, from a point near k = (0, 0.22, 0) to a point near k = (0.25, 0, 0.33). The least direct gap is 2.93 eV, at a point near k = (0.17, 0, 0.33). Here k is in the reciprocal axes of the conventional cell.", "Between the two edge states r²SCAN gives a gap of 1.99 eV, one step of GW from it gives 2.65 and evGW₀ gives 2.75.", "One step keeps only the share Z of the correction, 0.76 at the top and 0.79 at the bottom, and iterating the levels restores part of the rest.", "Convergence: the first step is our DFT code's, extrapolated in its k-mesh and basis, with a remainder that is fitted to higher cutoffs in small cells. What the cycles add to it is VASP's, on 6 k-points with the screening cut off at 100 eV. The numerical error is about ±0.09 eV, its largest part from the first step's extrapolations.", "Spin–orbit coupling narrows r²SCAN's gap by 0.09 eV, which isn't included."], "on_the_method": {"caveats": ["The numerical error is about ±0.09 eV, its largest part from the first step's extrapolations."], "uncertainty_of_the_calculation": {"band gap": "0.09 eV"}}}, "run_times": {"this_calculation": ["Our DFT code, G₀W₀@r²SCAN quasiparticle energies with their ground state, 4 runs (12 atoms): from 27 s (2 k-points, 786 bands, 100 eV screening cutoff) to 95 s (2 k-points, 1,635 bands, 165 eV screening cutoff) on 4 vCPUs (Intel Xeon), summing to 4.0 min.", "Our DFT code, G₀W₀@r²SCAN quasiparticle energies with their ground state, 2 runs (12 atoms): 25 s (20 k-points, 786 bands, 100 eV screening cutoff) and 49 s (2 k-points, 3,148 bands, 260 eV screening cutoff) on 16 vCPUs (Intel Xeon).", "Our DFT code, r²SCAN+rVV10 single point with band energies, 2 runs (12 atoms, 36 k-points): 4 s (bands at 2 k-points) and 17 s (bands at 8 k-points) on 4 vCPUs.", "Our DFT code, r²SCAN single point, 2 runs (12 atoms): 10 s (36 k-points) and 26 s (126 k-points) on 4 vCPUs (Intel Xeon).", "Our DFT code, r²SCAN single point with band energies (12 atoms, 36 k-points, bands at 69 k-points): 9 s on 16 vCPUs (Intel Xeon).", "Our DFT code, r²SCAN single point with band energies, 3 runs (12 atoms, 36 k-points): from 14 s (bands at 7 k-points) to 26 s (bands at 33 k-points) on 4 vCPUs (Intel Xeon), summing to 55 s.", "Our DFT code, r²SCAN+SOC single point with band energies (12 atoms, 36 k-points, with a search for the band edges over many further k-points): 11 s on 16 vCPUs (Intel Xeon)."]}}